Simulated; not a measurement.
{"formula": "Ac3Ni2ScO9", "space_group": "P-3m1", "property": "electric field gradients and quadrupole couplings", "method": {"name": "r²SCAN+U (U = 2.4 eV on Ni)", "program": "our DFT code", "known_error": "In our tests on 74 crystals, none a known magnet or with a U, 83 quadrupole couplings lay typically 10% from the measured ones, but small ones can be far off, and in four salts with nearly degenerate d orbitals Fe's Mössbauer splittings were mostly 1.6 to 3 times too large."}, "notes": ["The gradients are for atoms at rest. Vzz is the tensor's principal value of largest size. A coupling is the size of eQVzz/h, for the isotope's tabulated quadrupole moment Q (Stone, IAEA, INDC(NDS)-0833, 2021). A site's number counts its element's sites in the structure's order.", "The gradient at Ni is less sure than the known error says. In our repeats of gradients over 0.3 × 10²¹ V/m² that passed our other checks, our DFT code's and VASP's sizes differed by over a quarter at 17 of 48 sites of Ni and 12 of 44 of Ir, against 4% of all others.", "We haven't compared a gradient at Ac1 and Ac2 with measurement, so the known error doesn't cover it.", "The gradients are those of the magnetic state, whose order, uneven filling of the orbitals or slight distortion can give a site a gradient or an asymmetry that the structure's symmetry forbids. Where it makes a site's atoms differ, the largest is given. An NQR line leaves out the hyperfine field of that order, which would split it.", "The values leave out spin–orbit coupling.", "The remaining notes are on the crystal's structure and ground state.", "r²SCAN+U can choose the wrong magnetic order, or give one to a crystal that really has none."], "caution": "The crystal's structure or ground state is in some doubt; see the notes after the results.", "values": {"sites": {"Ni": {"Vzz_1e21_V_per_m2": 0.2, "asymmetry": 0.0, "isotope": "61Ni", "quadrupole_coupling_size_MHz": 0.775, "highest_NQR_line_MHz": 0.387}, "Sc": {"Vzz_1e21_V_per_m2": -0.46, "asymmetry": 0.0, "Vzz_axis": "along c", "isotope": "45Sc", "quadrupole_coupling_size_MHz": 2.47, "highest_NQR_line_MHz": 0.53}, "Ac1": {"Vzz_1e21_V_per_m2": 0.24, "asymmetry": 0.0}, "Ac2": {"Vzz_1e21_V_per_m2": 0.5, "asymmetry": 0.0}, "O1": {"Vzz_1e21_V_per_m2": 13.1, "asymmetry": 0.01, "isotope": "17O", "quadrupole_coupling_size_MHz": 8.14, "highest_NQR_line_MHz": 2.44}, "O2": {"Vzz_1e21_V_per_m2": 4.56, "asymmetry": 0.02, "isotope": "17O", "quadrupole_coupling_size_MHz": 2.82, "highest_NQR_line_MHz": 0.846}}}, "structure": {"cell": {"a": 5.6, "c": 6.865}, "sites": [["Ni", "2d", "1/3", "2/3", 0.3349], ["Sc", "1a", 0, 0, 0], ["Ac", "1b", 0, 0, 0.5], ["Ac", "2d", "1/3", "2/3", 0.8242], ["O", "3f", 0.5, 0, 0.5], ["O", "6i", 0.1706, 0.8294, 0.174]], "relaxed_in": "r²SCAN+U (U = 2.4 eV on Ni)", "starting_structure": "a calculated one from the Alexandria database"}, "ground_state": {"method": "r²SCAN+U", "program": "our DFT code", "energy_above_hull_meV_per_atom": 25, "magnetic_order": "ferromagnetic"}, "notes_on_the_results": {"notes": ["At Ni, Ac1, Ac2, O1 and O2, a coarser mesh of k-points may change the gradient by up to a quarter, or by 0.04 × 10²¹ V/m² where it is small.", "The remaining notes are on the crystal's structure and ground state.", "The Ni ions lie on a symmetry axis and, by a rough count from the net moment, may have their d level partly filled, and no run started from a Jahn–Teller distortion that alternates from ion to ion. So r²SCAN+U could have missed a gap that needs such a distortion, or an order of the orbitals or charges.", "The electrons with a U may settle in several states, and this is the lowest that a search found in this cell.", "The crystal comes out as a metal with its U, which suits insulators: a U favours moments, and an order of charges or orbitals that would open a gap can be missed."]}, "run_times": {"this_property": ["Our DFT code, r²SCAN+U single point with electric field gradients, 2 runs (15 atoms, spin-polarised): 43 s (525 k-points) and 96 s (1,152 k-points) on 16 vCPUs (Intel Xeon)."]}}